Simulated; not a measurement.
{"formula": "DyNi2P2", "space_group": "I4/mmm", "property": "optical response and colour of a metal", "method": {"name": "r²SCAN", "program": "our DFT code", "known_error": "In our tests on 21 metals, its reflectance near 633 nm missed the measured one by 4 percentage points in the median, but by 19 to 28 in copper, TiN and AuAl₂, and in an earlier test by 38 in VN."}, "notes": ["The spectrum is that of independent particles, without local fields or spin–orbit coupling. The free electrons' damping isn't calculated, but taken as 0.1 eV. The transitions between bands are smeared by 0.1 eV, and their lifetimes, which would smooth peaks and dips, are left out.", "A reflectance is a flat surface's at normal incidence, and the colour is that of its mirror reflection in daylight. They and ε are means over polarisations. The film is free-standing and has that mean ε, and the sunlight is AM1.5G. The sphere is far smaller than the wavelength, and a value for a range is a mean over photon energy.", "The 4f electrons of Dy are held in the core, so every transition from or to them is missing.", "The lowest plasmon is taken as the first energy at which ε₁ rises through zero with an ε₂ under 2, or under 5 if that zero is sharp. The strongest peak of energy loss can lie far higher. Over 8 eV ε₁ often grazes zero, so the plasmon can be many eV wide, and another zero could have counted. Its energy hasn't been tested against measurement.", "The remaining notes are on the crystal's structure and ground state.", "Dy is calculated as trivalent, with its 4f electrons held in the core, so their moment and levels are left out. Its PAW file is pslibrary's, regenerated with an added f projector that was set by agreement with VASP."], "values": {"unscreened_plasma_energy_of_free_electrons_eV": 4.33, "least_unscreened_plasma_energy_over_polarisations_eV": 4.1, "polarisation_of_plasmon_and_onset": "along c", "lowest_plasmon_eV": 18.76, "interband_onset_eV": null, "reflectance_percent": {"450 nm": 43, "550 nm": 43, "633 nm": 46, "650 nm": 48}, "permittivity_at_633_nm": {"ε1": 2.0, "ε2": 13}, "interband_ε2": {"0.5 eV": 16, "0.75 eV": 26, "1 eV": 31, "1.25 eV": 30, "1.5 eV": 19, "2 eV": 13, "3 eV": 12, "5 eV": 7.6}, "colour_CIELAB": {"L*": 72, "a*": 2, "b*": 1, "C*": 2}, "sunlight_absorbed_by_an_opaque_piece_percent": 48, "daylight_through_a_10_nm_film_percent": 33, "width_of_hyperbolic_range_eV": 0.0, "absorption_of_a_small_sphere_in_water_um2_per_um3": {"400 to 700 nm": 16, "700 to 1350 nm": 6.0}, "mean_interband_ε2_from_800_to_2500_nm": 26}, "structure": {"cell": {"a": 3.857, "c": 9.302}, "sites": [["Dy", "2a", 0, 0, 0], ["Ni", "4d", 0, 0.5, 0.25], ["P", "4e", 0, 0, 0.3759]], "relaxed_in": "r²SCAN", "starting_structure": "a calculated one from the Materials Project"}, "ground_state": {"method": "r²SCAN", "program": "our DFT code", "energy_above_hull_meV_per_atom": 0, "magnetic_order_without_4f_moments": "none"}, "notes_on_the_results": {"notes": ["The free electrons' plasma energy is 4.33 eV (4.1 across c and 4.7 along c). The plasmon is given for light polarised along c, where the crystal conducts best. That polarisation's ε₁ first rises through zero at 0.75 eV, but with an ε₂ of 40 that is too damped to count as a plasmon. The lowest zero that is sharp, or has little loss, is the plasmon at 18.76 eV.", "Up to 8 eV, the mean ε₂ of the transitions between bands has local peaks of 33 at 1.1 eV, 9.4 at 5.6 eV and 12 at 7.0 eV. For light polarised along c, the ε₂ of the transitions between bands is already over 1 at 0.3 eV, the lowest energy that is looked at, so no onset is given. A clear window, in which it stays under 1 just above the plasmon, is looked for only where the plasmon lies under 5 eV.", "At 633 nm, by axis, ε is 4.7 + 14i across c and −3.3 + 11i along c. Depending on the polarisation, it reflects 44% across c and 51% along c, a contrast of 8 points by the unrounded values.", "The absorption of a small sphere of it in water has no strong, clear peak between 0.5 and 5 eV, but rises to 47 μm² per μm³ by 5 eV. The sphere's plasmon needs ε₁ near −3.5 and a small ε₂.", "From 1.43 eV to 2.34 eV, ε₁ is negative for one polarisation and positive for another, and that is the widest of several such stretches. But to count as hyperbolic it has to be larger in size than ε₂ in both, and no such range is 0.05 eV wide. Within that stretch it comes nearest at 1.95 eV, where ε is 4.6 + 14i across c and −3.6 + 11i along c."]}, "run_times": {"this_property": ["Our DFT code, r²SCAN single point with independent-particle optics (5 atoms, 864 k-points, 38 empty bands): 3.4 min on 4 vCPUs (AMD EPYC)."]}}